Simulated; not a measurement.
{"material": "amorphous Si₈₅Ti₁₅ oxide", "family": "silicate glasses and oxynitrides", "design": {"base": "Si", "second": "Ti", "second_percent": 15, "third": null, "third_percent": 0, "fourth": null, "fourth_percent": 0, "nitrogen": 0}, "nominal_atomic_percent": {"O": 66.67, "Si": 28.33, "Ti": 5.0}, "method": "One cell of this glass, which learned potentials quenched from the melt and DFT then relaxed. One cell's values scatter about the glass's. Springs kept the hot anions from pairing. So fast a quench leaves more disorder than a real glass has, and the composition may really crystallise or unmix. VASP then calculated the cells in r²SCAN+rVV10 at one k-point, without spin. A learned potential proposes how the ions follow a strain or a field, and directions in which it slides are pinned. That can leave one cell's modulus a fifth too high. The moduli are Voigt's averages, an upper bound. Neighbours are counted within 1.32 times the cation's usual distance to its three nearest anions, and their means are over the cations. The mean bond length averages each kind of bond's median. The formation energy is from the elements' crystals and molecules, with no correction. The electrons' responses are plain r²SCAN's. The spectrum is of independent electrons on a finer mesh, with the empty bands raised by HSE06's shift. Tauc's line is fitted where α is 30,000 to 100,000 per cm, and no gap is given where it ends well below the cells' lowest transitions. The index is at 633 nm, from ε∞ in a finite field, with that spectrum's dispersion.", "check_against_measurements": {"summary": "Against measurements on dense films and bulk glasses of oxides and oxynitrides, this method's mean error, and its root-mean-square error in a change, were: density 1% low and 5% (45 cases); Young's modulus 18% low and 21% (29 cases); index 1% high and 3% (34 cases); dielectric constant κ 3% low and 37% (76 cases); Tauc gap 13% low and 23% (31 cases, and 1 with no value). Over amorphous materials of all sorts, they were 1% high and 2% for 50 bond lengths, and 1% high and 13% for 53 coordination numbers. No formation energy or thermal conductivity was compared.", "properties": {"density": {"bar": "met", "least_change_taken_as_resolved": "12%"}, "Young's modulus": {"bar": "missed, with an error in a change of 21% (23% among films), against a bar of 11% and 64% for predicting no change", "least_change_taken_as_resolved": "26%"}, "refractive index": {"bar": "missed, with an error in a change of 4.1% among films, against a bar of 3.5% and 19% for predicting no change", "least_change_taken_as_resolved": "7%"}, "dielectric constant κ": {"bar": "missed, with an error in a change of 37% (45% among films), against a bar of 15% and 90% for predicting no change", "least_change_taken_as_resolved": "57%"}, "Tauc gap": {"bar": "missed, with an error in a change of 23%, against a bar of 9% and 39% for predicting no change", "least_change_taken_as_resolved": "26%"}, "mean bond length": {"bar": "missed, with an error in a change of 2.7% among films, against a bar of 2% and 22% for predicting no change", "least_change_taken_as_resolved": "4%"}, "mean coordination number": {"bar": "missed, with an error in a change of 13% (15% among films), against a bar of 10% and 69% for predicting no change", "least_change_taken_as_resolved": "17%"}}}, "atoms_in_the_cell": {"O": 66, "Si": 28, "Ti": 5}, "density_g_per_cm3": 2.33, "youngs_modulus_gpa": 69.637, "mean_coordination": 4.091, "mean_bond_length_angstrom": 1.656, "formation_energy_ev_per_atom": -3.003, "static_dielectric_constant": 4.856, "refractive_index": 1.543, "tauc_gap_ev": 4.7, "bulk_modulus_gpa": 46.303, "shear_modulus_gpa": 27.869, "electronic_dielectric_constant": 2.338, "hse06_gap_between_levels_at_gamma_ev": 4.732, "failures": [], "structure_from_the_learned_potential": {"cubic_cell_side_angstrom": 11.397, "positions_angstrom": {"O": [[5.599, 9.218, 8.096], [4.978, 8.657, 11.277], [5.024, 2.091, 10.317], [6.579, 5.832, 2.157], [9.498, 4.313, 10.355], [3.749, 7.542, 1.889], [2.633, 6.277, 11.128], [7.935, 10.523, 8.064], [3.856, 4.72, 6.485], [1.752, 4.423, 4.665], [0.7, 4.471, 10.531], [8.735, 4.771, 1.34], [7.947, 2.523, 0.079], [0.866, 1.394, 7.3], [4.689, 1.658, 1.347], [4.211, 4.404, 1.897], [10.22, 8.076, 5.249], [7.84, 10.75, 3.955], [0.422, 1.341, 3.492], [1.565, 0.254, 1.485], [0.77, 7.971, 7.269], [3.166, 4.009, 9.832], [10.952, 5.713, 4.962], [7.833, 7.944, 7.8], [7.587, 0.649, 1.806], [9.358, 0.229, 11.186], [4.635, 5.638, 4.304], [3.666, 1.923, 8.212], [8.881, 6.353, 3.467], [10.378, 9.759, 7.2], [5.683, 7.806, 3.535], [0.56, 11.063, 10.513], [8.55, 6.172, 6.0], [2.978, 8.19, 9.223], [11.015, 3.188, 5.744], [2.516, 11.292, 3.89], [7.174, 9.535, 1.364], [2.165, 9.35, 0.316], [5.778, 11.136, 11.197], [3.011, 2.317, 5.597], [3.358, 8.973, 4.572], [2.926, 10.852, 6.442], [7.269, 9.139, 10.16], [1.642, 3.837, 7.213], [10.883, 3.73, 3.245], [6.263, 4.094, 5.692], [5.361, 6.456, 9.308], [7.69, 3.899, 3.573], [5.923, 6.512, 6.607], [7.583, 5.397, 8.31], [9.077, 0.368, 6.174], [9.341, 1.594, 3.988], [0.87, 9.688, 5.267], [7.067, 1.682, 5.062], [6.922, 4.814, 10.76], [2.725, 2.33, 2.753], [11.073, 2.099, 10.487], [3.214, 0.26, 10.909], [5.246, 2.774, 3.615], [10.76, 3.468, 8.34], [3.331, 7.301, 7.012], [5.416, 10.557, 2.865], [9.98, 1.926, 1.579], [5.486, 3.921, 8.649], [1.655, 6.013, 8.738], [10.095, 0.431, 8.701]], "Si": [[1.868, 10.941, 0.082], [10.871, 3.604, 9.948], [7.986, 5.237, 2.685], [6.328, 5.13, 9.298], [7.0, 10.703, 2.53], [4.289, 3.008, 9.234], [10.501, 2.156, 3.072], [9.629, 6.614, 4.882], [11.27, 8.854, 6.224], [2.406, 10.169, 5.052], [6.305, 9.604, 11.374], [4.221, 2.842, 2.362], [0.127, 4.264, 4.627], [2.055, 7.395, 8.035], [1.862, 0.975, 2.897], [4.663, 0.904, 11.322], [2.074, 5.179, 10.075], [6.579, 3.093, 4.454], [5.18, 5.285, 5.768], [2.622, 3.871, 5.921], [9.388, 10.977, 7.532], [8.317, 0.689, 4.795], [7.516, 6.506, 7.153], [0.301, 2.92, 7.179], [8.69, 1.296, 0.827], [7.168, 9.218, 8.55], [8.258, 4.107, 11.348], [10.631, 0.57, 10.216]], "Ti": [[2.652, 1.173, 6.947], [4.517, 8.929, 3.149], [4.589, 7.735, 8.261], [4.859, 6.058, 2.58], [3.287, 7.961, 0.07]]}}, "structure_relaxed_by_dft": {"cubic_cell_side_angstrom": 11.405, "positions_angstrom": {"O": [[5.618, 9.229, 8.123], [5.0, 8.663, 11.27], [5.043, 2.084, 10.306], [6.56, 5.845, 2.175], [9.503, 4.297, 10.369], [3.789, 7.548, 1.883], [2.655, 6.27, 11.139], [7.967, 10.521, 8.087], [3.834, 4.749, 6.483], [1.728, 4.432, 4.681], [0.7, 4.483, 10.53], [8.709, 4.771, 1.336], [7.937, 2.514, 0.082], [0.86, 1.372, 7.274], [4.718, 1.667, 1.338], [4.197, 4.398, 1.884], [10.226, 8.086, 5.255], [7.816, 10.776, 3.981], [0.422, 1.337, 3.477], [1.596, 0.224, 1.499], [0.759, 7.966, 7.289], [3.165, 3.988, 9.861], [10.917, 5.705, 4.983], [7.841, 7.938, 7.828], [7.596, 0.636, 1.806], [9.373, 0.225, 11.194], [4.617, 5.682, 4.297], [3.654, 1.931, 8.211], [8.882, 6.382, 3.447], [10.398, 9.782, 7.199], [5.724, 7.857, 3.573], [0.581, 11.077, 10.527], [8.507, 6.207, 5.969], [2.992, 8.188, 9.224], [11.01, 3.186, 5.753], [2.518, 11.304, 3.918], [7.172, 9.535, 1.387], [2.197, 9.348, 0.301], [5.806, 11.143, 11.205], [3.015, 2.324, 5.59], [3.372, 8.969, 4.573], [2.945, 10.845, 6.463], [7.302, 9.14, 10.184], [1.641, 3.811, 7.224], [10.879, 3.727, 3.25], [6.245, 4.137, 5.693], [5.377, 6.474, 9.317], [7.707, 3.928, 3.595], [5.896, 6.546, 6.626], [7.568, 5.385, 8.285], [9.071, 0.386, 6.195], [9.35, 1.588, 3.995], [0.89, 9.677, 5.28], [7.074, 1.716, 5.077], [6.92, 4.806, 10.751], [2.74, 2.315, 2.758], [11.095, 2.098, 10.511], [3.236, 0.257, 10.92], [5.259, 2.807, 3.611], [10.771, 3.445, 8.357], [3.328, 7.331, 7.002], [5.399, 10.587, 2.85], [9.977, 1.929, 1.579], [5.465, 3.933, 8.639], [1.699, 6.0, 8.728], [10.122, 0.437, 8.714]], "Si": [[1.892, 10.942, 0.082], [10.883, 3.6, 9.963], [7.981, 5.255, 2.685], [6.323, 5.129, 9.293], [6.992, 10.715, 2.546], [4.287, 3.002, 9.237], [10.504, 2.151, 3.071], [9.616, 6.634, 4.875], [11.281, 8.859, 6.232], [2.427, 10.165, 5.069], [6.328, 9.611, 11.389], [4.23, 2.833, 2.361], [0.103, 4.266, 4.636], [2.062, 7.398, 8.036], [1.87, 0.963, 2.906], [4.688, 0.904, 11.323], [2.086, 5.175, 10.08], [6.584, 3.125, 4.467], [5.154, 5.323, 5.766], [2.612, 3.874, 5.927], [9.409, 10.995, 7.544], [8.315, 0.706, 4.814], [7.502, 6.519, 7.152], [0.293, 2.9, 7.184], [8.692, 1.289, 0.825], [7.19, 9.222, 8.573], [8.252, 4.098, 11.351], [10.654, 0.57, 10.231]], "Ti": [[2.654, 1.169, 6.936], [4.535, 8.936, 3.149], [4.606, 7.743, 8.25], [4.829, 6.034, 2.556], [3.315, 7.958, 0.054]]}}, "run_times": ["melt and quench on the learned potential PET-MAD-S 1.6 (with VASP's single points, to correct its pressure), 6 runs (99 atoms): 6,055 to 6,686 s each on 4 vCPUs (AMD EPYC).", "r²SCAN+rVV10 relaxation in VASP, 6 runs (99 atoms): 630 to 1,566 s each on 16 vCPUs (AMD EPYC).", "r²SCAN response to a field in VASP, 4 runs (99 atoms): 742 to 2,095 s each on 16 vCPUs (AMD EPYC, Intel Xeon).", "r²SCAN+rVV10 force constants in VASP, 4 runs (99 atoms): 729 to 993 s each on 16 vCPUs (AMD EPYC).", "r²SCAN+rVV10 elastic constants in VASP, 6 runs (99 atoms): 764 to 1,370 s each on 16 vCPUs (AMD EPYC, Intel Xeon).", "HSE06 levels in VASP, 4 runs (99 atoms): 142 to 205 s each on 16 vCPUs (AMD EPYC, Intel Xeon).", "r²SCAN optical spectrum in VASP, 4 runs (99 atoms): 372 to 1,144 s each on 16 vCPUs (AMD EPYC, Intel Xeon).", "r²SCAN response to a field in VASP (again, by damped steps, as the Born charges had missed their sum rule), 2 runs (99 atoms): 1,300 to 2,540 s each on 16 vCPUs (AMD EPYC, Intel Xeon)."]}